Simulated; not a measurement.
{"formula": "Pd2PtAg9", "space_group": "P4/mmm", "property": "Bader charges", "method": {"name": "r²SCAN, with Bader's analysis of the density", "program": "our DFT code", "known_error": "In our tests on over 100 crystals, our DFT code's and VASP's mean charges of an element differed by 0.01 e in the median, and by about 0.3 e at most, in perchlorates, where our DFT code's match a calculation with all the electrons."}, "notes": ["Sites are numbered by element in the order of the structure's list, and are given only where an element's atoms differ by 0.05 e or more.", "A Bader charge is not an oxidation state: in a salt it's usually smaller, and in an alloy it also counts how the atoms share the space.", "Our own script averages the atoms' charges, and gives any maximum of the density on a bond between two like atoms of a non-metal or metalloid to those atoms.", "Electrons between the atoms, as in an electride, count as an atom's unless the density has a maximum there.", "The values leave out spin–orbit coupling."], "structure": {"cell": {"a": 4.051, "c": 12.145}, "sites": [["Pd", "2g", 0, 0, 0.3335], ["Pt", "1a", 0, 0, 0], ["Ag", "1c", 0.5, 0.5, 0], ["Ag", "2e", 0, 0.5, 0.5], ["Ag", "2h", 0.5, 0.5, 0.3335], ["Ag", "4i", 0, 0.5, 0.1668]], "relaxed_in": "r²SCAN", "starting_structure": "a calculated one from the Alexandria database"}, "values": {"mean_charges_e": {"Pd": -0.22, "Pt": -0.47, "Ag": 0.1}, "charges_of_unlike_sites_e": {"Ag1": 0.15, "Ag2": 0.07, "Ag3": 0.08, "Ag4": 0.11}, "mean_basin_volumes_Å3": {"Pd": 17.3, "Pt": 19.5, "Ag": 16.1}}, "ground_state": {"method": "r²SCAN", "program": "our DFT code", "energy_above_hull_meV_per_atom": 11, "magnetic_order": "none"}, "run_times": {"this_property": ["Our DFT code, r²SCAN single point with Bader charges (12 atoms, 432 k-points): 22 s on 4 vCPUs (AMD EPYC)."]}}